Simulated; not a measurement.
{"formula": "Hf4PdGa", "space_group": "I422", "property": "orbital make-up of the electronic states", "method": {"name": "r²SCAN, with Löwdin's projections of the states", "program": "our DFT code", "known_error": "In our tests on 61 crystals, our DFT code and VASP agreed within 0.05 eV on a centre and 1 point on a share nine times in ten, but another choice of orbitals often changes a share by 10 to 60% of itself, and typically moves a centre by 0.1 eV, or by 0.3 for an early metal's d and 0.7 for a metal's p."}, "notes": ["Our DFT code projects the states on free atoms' orbitals, made orthogonal by Löwdin's method, and our own script averages over energy, so counts and shares are approximate.", "A shell's centre is the mean energy of the middle 80% of its filled states, over all its element's atoms, and its marks are the means around their 10% and 90% points. Its count includes its share of the bonds, so a formally empty shell has one too.", "Energies are from the Fermi level, and states are counted down to −12 eV, or −17 for Hf 5d, Ga 4s and Ga 4p. A shell may have gaps between its marks, so its centre is a mean and needn't be a level. Weight in a distant band can pull a mark far out, and the centre too.", "Densities of states are of both spins, and are converged to about 5%, except beside narrow peaks and in dips. Those at the Fermi level are averaged over about 0.1 eV, so beside a steep edge they take in its tail.", "The rest of the states lies in shells that aren't named, such as most elements' outer s, or in no orbital, as between the atoms. Most metals' empty p shells aren't projected on, so their neighbours' counts and shares take in part of that weight.", "These states are calculated without spin–orbit coupling, which would split Hf 5d."], "values": {"filled_shells": {"Hf 5d": {"electrons_per_atom": 3.0, "centre_eV": -1.63, "lower_mark_eV": -4.7, "upper_mark_eV": -0.4}, "Pd 4d": {"electrons_per_atom": 9.1, "centre_eV": -4.32, "lower_mark_eV": -5.0, "upper_mark_eV": -2.7}, "Ga 4s": {"electrons_per_atom": 1.1, "centre_eV": -7.02, "lower_mark_eV": -8.4, "upper_mark_eV": -2.2}, "Ga 4p": {"electrons_per_atom": 2.6, "centre_eV": -2.75, "lower_mark_eV": -5.3, "upper_mark_eV": -0.7}}, "states_at_the_fermi_level_per_eV_per_atom": 0.84, "mean_states_per_eV_per_atom_in_ranges_from_the_fermi_level": {"−1.5 to 0 eV": 1.06, "−0.3 to 0 eV": 0.65, "0 to 0.3 eV": 1.18, "0 to 1.5 eV": 0.75}, "shares_at_the_fermi_level_percent": {"Hf 5d": 80, "Ga 4p": 6, "Pd 4d": 4, "the rest": 10}, "states_at_the_fermi_level_per_eV_per_atom_of_its_element": {"Hf 5d": 1.01, "Pd 4d": 0.21, "Ga 4s": 0.018, "Ga 4p": 0.28}}, "structure": {"cell": {"a": 6.665, "c": 5.278}, "sites": [["Hf", "8j", 0.1558, 0.6558, 0.25], ["Pd", "2a", 0, 0, 0], ["Ga", "2b", 0, 0, 0.5]], "relaxed_in": "r²SCAN", "starting_structure": "a calculated one from the Alexandria database"}, "ground_state": {"method": "r²SCAN", "program": "our DFT code", "energy_above_hull_meV_per_atom": 54, "magnetic_order": "none"}, "notes_on_the_results": {"notes": ["Within 1.5 eV of the Fermi level the density of states, per eV and atom and averaged over about 0.1 eV, is highest (1.55) at −1.00 eV. It stays above half of that from −1.33 to −0.33 eV. Within 1.5 eV of the Fermi level it is lowest (0.39) at +0.90 eV."]}, "run_times": {"this_property": ["Our DFT code, r²SCAN single point with density of states (6 atoms, 9×9×9 k-mesh, 16×16×16 k-mesh for the density of states): 28 s on 16 vCPUs (AMD EPYC)."]}}